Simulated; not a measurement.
{"formula": "Li5Sn2", "space_group": "R-3m", "property": "Bader charges", "method": {"name": "r²SCAN, with Bader's analysis of the density", "program": "our DFT code", "known_error": "In our tests on over 100 crystals, our DFT code's and VASP's mean charges of an element differed by 0.01 e in the median, and by about 0.3 e at most, in perchlorates, where our DFT code's match a calculation with all the electrons."}, "notes": ["A Bader charge is not an oxidation state: in a salt it's usually smaller, and in an alloy it also counts how the atoms share the space.", "Our own script averages the atoms' charges, and gives any maximum of the density on a bond between two like atoms of a non-metal or metalloid to those atoms.", "Electrons between the atoms, as in an electride, count as an atom's unless the density has a maximum there.", "The values leave out spin–orbit coupling."], "values": {"mean_charges_e": {"Li": 0.85, "Sn": -2.13}, "mean_basin_volumes_Å3": {"Li": 4.0, "Sn": 53.1}}, "structure": {"cell": {"a": 4.713, "c": 19.692}, "sites": [["Li", "3a", 0, 0, 0], ["Li", "6c", 0, 0, 0.1455], ["Li", "6c", 0, 0, 0.2865], ["Sn", "6c", 0, 0, 0.4269]], "relaxed_in": "r²SCAN", "starting_structure": "a measured one from the Crystallography Open Database"}, "ground_state": {"method": "r²SCAN", "program": "our DFT code", "energy_above_hull_meV_per_atom": 0, "magnetic_order": "none"}, "run_times": {"this_property": ["Our DFT code, r²SCAN single point with Bader charges (7 atoms, 864 k-points): 9 s on 4 vCPUs (AMD EPYC)."]}}